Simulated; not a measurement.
{"material": "amorphous Hf₀.₈Al₀.₂O₁.₉ on GaSb", "family": "amorphous insulators on silicon, germanium and other cubic channels", "design": {"channel": "GaSb", "host": "Hf", "guest": "Al", "share": 0.2, "nitrogen": 0}, "what": "band alignment of amorphous Hf₀.₈Al₀.₂O₁.₉ and GaSb(001), as the mean of 10 stacks", "method": "A stack is periodic, with two abrupt interfaces on GaSb(001), and has no native oxide, interlayer, hydrogen or fixed charge. Both of the channel's faces end in Ga. The insulator has just enough extra anions to take the electrons of the faces' cut bonds. The insulator was melted and quenched between the faces by the learned potential PET-MAD, with every mass set to 25 u, under restraints that keep the channel whole, its back bonds free of anions, the anions apart and the film unpolarised. Then r²SCAN relaxed it for up to about eight steps at one k-point, with the channel's inner planes held, and lined up the two sides by the potentials at their atoms. The insulator's edges are medians over 6 cells of the glass alone, which PET-MAD quenched and r²SCAN relaxed. They are from PBE0 with 1/ε∞ of exact exchange, in one snapshot of PET-MAD's zero-point and 300 K vibrations. The channel's edges are HSE06's at r²SCAN's lattice, with the valence edge raised as spin–orbit coupling raises r²SCAN's. The code is our DFT code, but for the channel's lattice and spin–orbit shift and the glass's ε∞, which are VASP's. The optical permittivity is from r²SCAN in VASP.", "check_against_measurements": {"summary": "This method failed its check, against internal photoemission from one group on 12 channels and photoemission from seven groups on silicon. Between channels, a change in the insulator's conduction edge over the channel's valence edge was 0.68 eV off (root mean square), where 0.5 was allowed and predicting no change gives 0.70. A change of insulator was 0.69 eV off for electrons, against 0.64, and 0.87 for holes, against 0.92. Without silica, both were about twice as far off as predicting no change. Against internal photoemission, the conduction edges of insulators other than silica lay 0.5 eV too low on silicon, on average, and 0.5 eV too high on germanium. Barriers for holes were 0.7 eV too high on average, and Al₂O₃'s and HfO₂'s on silicon 0.9 to 2.3 eV too high. Nine of the alloy channels weren't compared, SiGe among them. The channel's gap, which the barrier for electrons subtracts, is unchecked, as are the density, the permittivity and the bonds.", "properties": {}}, "caveats": ["The potential feels no long-range field, and it sets where the ions near the interface end up, and so the interface's dipole. Melting eight pairs again in r²SCAN moved their mean barriers by up to 0.7 eV, and the standard errors leave that out.", "A stack has a gap if r²SCAN gives it over 0.3 eV at its one k-point. The others are averaged in, and the mean is unsound if they are the majority.", "By our own rule, a cell is partly crystallised if its cations' strongest Bragg peak is over half a perfect crystal's. Glassy ones have 0.15 to 0.4 of it, and some lie between.", "The hybrid's gaps of these glasses can miss those of real films by about 2 eV either way. Silica's is 9.9 eV against a measured 8.9 (Afanas'ev and Stesmans, 2000)."], "percent_of_stacks_with_a_gap": 100.0, "channel_gap_ev": 0.516, "values": {"electron_barrier_ev": 2.382, "hole_barrier_ev": 3.492, "insulator_gap_ev": 6.39, "density_g_cm3": 7.823, "optical_permittivity": 3.777}, "standard_errors_of_sampling": {"electron_barrier_ev": 0.069, "hole_barrier_ev": 0.079, "insulator_gap_ev": 0.086, "density_g_cm3": 0.069, "optical_permittivity": 0.037}, "standard_deviation_between_stacks_ev": 0.175, "with_the_glass_edges_from": {"r2scan": {"electron_barrier_ev": 1.622, "hole_barrier_ev": 2.462}, "hse06": {"electron_barrier_ev": 1.998, "hole_barrier_ev": 3.185}, "dielectric_dependent_pbe0_at_rest": {"electron_barrier_ev": 2.411, "hole_barrier_ev": 3.65}}, "partly_crystallised_but_counted_with_the_rest": {"stacks": "0 of 10", "cells_of_the_glass": "0 of 6"}, "definitions": "The barrier for holes is the channel's valence edge less the insulator's, and that for electrons is the insulator's conduction edge less the channel's. By our own rule, the glass's valence edge passes over one filled level for every 20 anions, which in oxides usually puts it 0.2 to 0.7 eV under the highest, and with nitrogen can put it further. Its conduction edge passes over up to as many empty levels that are spread over fewer than ten atoms.", "run_times": ["r²SCAN and HSE06 on the channel's crystal in our DFT code (8 atoms): 64 s on 16 vCPUs (AMD EPYC).", "melt, quench and vibrations of the glass with PET-MAD, 6 runs (116 atoms): 1,861 to 2,797 s each on 4 vCPUs (AMD EPYC).", "r²SCAN relaxation of the glass in our DFT code, 6 runs (116 atoms): 190 to 754 s each on 16 vCPUs (AMD EPYC, Intel Xeon).", "levels of the glass in our DFT code, once with HSE06 and twice with dielectric-dependent PBE0, 6 runs (116 atoms): 586 to 992 s each on 16 vCPUs (AMD EPYC, Intel Xeon).", "melt and quench of the insulator on the channel with PET-MAD, 10 runs (245 atoms): 1,078 to 1,524 s each on 16 vCPUs (AMD EPYC).", "r²SCAN relaxation of the stack in our DFT code, 10 runs (245 atoms): 314 to 802 s each on 16 vCPUs (AMD EPYC, Intel Xeon)."]}